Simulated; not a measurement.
{"formula": "Si", "space_group": "Fd-3m", "property": "point defect", "of": {"defect": "Ag on Si's site"}, "method": {"name": "HSE06 supercell at one k-point, with the atoms relaxed from where r²SCAN left them after a search in PBEsol, and corrected for its size, with r²SCAN's changes of energy in a larger supercell of 128 atoms", "program": "VASP 6.6.1, with our DFT code for the band gap and the permittivities, and pydefect 0.10.1 for the correction", "known_error": "Twelve levels of V to Ni in five semiconductors, none an oxide or halide, lay 0.2 eV too near the valence band on average and up to 0.75; those tests had no larger supercell, no relaxation in the hybrid and no 4d or 5d guest. This method failed a later check on impurities of many sorts, though it would have passed without the cases in Ge. It missed 11 of 52 measured levels, and we allowed at most a fifth. With each missed one put at a band edge, it was off by 17% of the gap on average, and a guess of mid-gap by 24%. That leaves out 54 more, which it hadn't settled or hadn't been run for. Of the 33 in hosts other than Ge it missed 2, and was off by 9%, against that guess's 24%."}, "notes": ["Where Ag has a partly filled d or f shell, its levels are less sure, since its starting structures and spins come from semilocal functionals, and a hybrid too can misplace such a shell.", "Each charge's spin was chosen at a k-point that splits degenerate levels, and in PBEsol unless another came close there, so a higher one may be the true one. Only the nearest neighbours are listed, so longer bonds may be left out."], "caution": "Some of these results are doubtful; see the notes after them.", "values": {"host_band_gap_eV": 1.15}, "structure": {"origin_choice": 2, "cell": {"a": 5.444}, "sites": [["Si", "8a", 0.125, 0.125, 0.125]], "relaxed_in": "r²SCAN", "starting_structure": "a measured one from the Crystallography Open Database"}, "ground_state": {"method": "r²SCAN", "program": "our DFT code", "energy_above_hull_meV_per_atom": 0, "magnetic_order": "none"}, "notes_on_the_results": {"notes": ["Charges from +1 to −3 were calculated, in a supercell of 54 atoms whose images lie 11.5 Å apart. There, at one mean-value k-point, away from Γ, VASP relaxed 17 defect structures with PBEsol, and then, with r²SCAN, the best at each charge that the defect held. A relaxation stops, often at its first step in the second functional, once it is predicted to gain under 4 meV more in the first or 8 meV in the second, and that gain is counted. One that runs out of steps may have up to 50 meV left. The size correction (after Kumagai and Oba) uses a static permittivity of 11.7.", "VASP then relaxed the perfect cell and five of the defect's structures in HSE06, on the same lattice. The perfect cell's atoms hardly moved. The valence-band top is the perfect cell's highest level, moved by r²SCAN's step from its k-point to the true top, and the gap of 1.1 eV is HSE06's by our DFT code.", "With r²SCAN, VASP also relaxed the states that are stable or nearly so in a larger supercell, of 128 atoms whose images lie 15.4 Å apart, and corrected them likewise. That changed their energies by +0.20 eV at +1, +0.20 eV at 0, +0.18 eV at −1 and +0.02 eV at −2. HSE06 wasn't run in that cell, and its energies at those charges are given the same changes.", "As the Fermi level rises through the gap, the defect's charge goes from +1 to 0, then −1. (+1/0) lies 0.47 eV above the valence-band top and 0.68 eV below the conduction-band bottom. (0/−1) lies 0.80 eV above the valence-band top and 0.34 eV below the conduction-band bottom.", "Counting from the valence-band top, the study from r²SCAN's energies, in the same gap, has (+1/0) at 0.47 eV; (0/−1) at 0.82 eV.", "At a charge of −1, it has 4 Si at 2.38 to 2.43 Å, where Si had 4 Si at 2.36 Å. At a charge of 0, with one unpaired electron and 53% of the atoms' spin on one Ag and two Si, it has 4 Si at 2.40 to 2.50 Å, where Si had 4 Si at 2.36 Å. At a charge of +1, it has 4 Si at 2.42 to 2.57 Å, where Si had 4 Si at 2.36 Å.", "The defect's own relaxation in HSE06 gained 0.03 eV at +1, 0.02 eV at 0, 0.00 eV at −1, 0.01 eV at −2 and 0.03 eV at −3.", "At a charge of +1 the defect can capture an electron from the conduction-band bottom, which frees 0.68 eV. The atoms then move, by 1.7 amu^½ Å in mass-weighted distance, and give 0.16 eV to phonons, so the emission peaks at 0.52 eV. By the forces that set off that motion, the phonons' mean energy is 39 meV, and so the Huang–Rhys factor is 4.2. That makes the band 0.19 eV wide at half its height in the cold, and 0.24 eV at 300 K. The two states' parabolas cross 0.41 eV up, which is the classical barrier to capture without light. Any error in HSE06's gap passes into these energies. Stiff modes rule the phonons' mean energy, so the Huang–Rhys factor is a lower bound. This isn't the light of a transition within Ag's own d or f shells, which wasn't calculated. In our one test, HSE06 put the emission of C in GaN 0.6 eV too low.", "In r²SCAN another spin lay about as low at a charge of −1. The hybrid may not have been run with that spin, so such a charge may be more stable than it seems here.", "The functionals r²SCAN and HSE06 agree that this defect can turn positive (a donor level) or negative (an acceptor level), and that it is stable at a charge of +1, 0 and −1. A level counts here however deep it is, and needn't dope the crystal. Of the levels that can be compared, (0/−1) differs most: r²SCAN and HSE06 put it 71% and 70% of the way up their gaps, and differ by 1% of the gap. These results aren't independent: the hybrid starts from r²SCAN's structures and spins and tries no other charge, and r²SCAN takes HSE06's band edges. The defect wasn't calculated in DD-RSH-CAM.", "Across a series of dopants on Si's site in this crystal, r²SCAN, HSE06 and DD-RSH-CAM agree on the trend of the levels that all three give as values. Among 11 dopants, 61 pairs of those levels have the same charges and lie at least 5% of the gap apart in some functional, and all three put 61 of these pairs in the same order. That leaves out any level that one of them doesn't settle, on which they may agree less. On whether a dopant can turn positive, negative, both or neither anywhere in the gap, they agree for 14 of the 19 whose stable charges all three give.", "The remaining notes are on the crystal's structure and ground state.", "At its size, the gap in r²SCAN is typically 20 to 40% too narrow, by our tests, and can be under half the real one."]}, "run_times": {"this_property": ["Our DFT code, r²SCAN single point (2 atoms, 6×6×6 k-mesh): 5 s on 4 vCPUs (Intel Xeon).", "Our DFT code, HSE06 single point with band energies (2 atoms, 7×7×7 k-mesh, bands at 3 k-points): 4 s on 16 vCPUs (Intel Xeon).", "Our DFT code, r²SCAN single point with band energies (2 atoms, 432 k-points, bands at 4 k-points): 5 s on 4 vCPUs (Intel Xeon).", "Our DFT code, r²SCAN DFPT Γ-point phonons, permittivity and Born charges with their ground state (2 atoms, 7×7×7 k-mesh, 12×12×12 k-mesh for the density and further k-points of its own for the field's response): 14 s on 4 vCPUs (Intel Xeon).", "pydefect, finite-size charge corrections, 28 runs: 2 to 3 s each on 4 vCPUs (AMD EPYC), summing to 59 s.", "Its runs, timed or not, include those on the perfect crystal, and the semilocal search for the defect's structures."]}}